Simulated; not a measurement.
{"material": "amorphous SiO₂/largely crystalline HfO₂ with an oxide layer of 50% B and 50% Bi", "family": "dipole layers between amorphous silica and largely crystalline hafnia", "design": {"dopant": "Bi", "codopant": "B", "share": 50}, "added_cations_1e14_per_cm2": {"B": 3.63, "Bi": 3.63}, "method": "Learned potentials made this structure. NEP89 quenched the two films, and PET-MAD relaxed them, and then, with every mass set to 25 u, melted the middle of the stack at 5000 K, held it at 3200 K for 4.5 ps, cooled it to 1400 K in 9 ps and then to 100 K, and relaxed it. r²SCAN at 500 eV (PAW, Γ point, dipole correction) then relaxed it for up to 12 steps, towards 0.12 eV/Å. Atoms tagged 0 stayed where the potentials put them, and those tagged 2 moved as one body. The undoped stacks' and crystalline oxides' values were calculated beforehand in the DFT code, with the same PAW files. A threshold shift is the vacuum step of a blank, which is the same stack with a layer of HfO₂, less this stack's.", "check_against_measurements": "This method missed its check: for six elements, differences between mean shifts were 0.32 V off, where 0.25 was allowed and predicting no change gives 0.44. That supports a large change's direction, and not its size. The other quantities are unchecked. No measured shift was compared for B. No measured shift was compared for Bi.", "limits": "There is no silicon channel, gate metal or fixed charge, and the layer was put at the interface by hand. The potentials have no explicit long-range electrostatics. PET-MAD's energies favour large dipoles more than r²SCAN's do, so it probably exaggerates differences between layers. The slab's free faces can set its gap. The melt's height is fixed by an assumed volume for each oxide, which the added thickness mostly repeats.", "note": "This is one small glass. Its step scatters from glass to glass by 0.6 to 1.2 V, depending on the layer, so only the mean of many is a prediction. A state's shares are as the DFT code divides it among the atoms, and another division would give other shares.", "zero_of_the_shifts": "The blank only adds HfO₂ to HfO₂, which should shift nothing, yet its vacuum step lies 0.26 ± 0.05 V from that of the stack with no layer, for an unknown cause. So the zero of these shifts is unsure by about that much, and those from the blank were mostly more negative than the measured ones.", "threshold_shift_of_all_cells_V": {"mean": -0.601, "standard_error": 0.066, "cells": 128, "mean_from_the_stack_with_no_layer": -0.336}, "r2SCAN": {"vacuum_step_hafnia_less_silica_eV": -2.039, "slab_gap_eV": 3.337, "highest_filled_state_shares": {"Si": 0.0, "O": 0.93, "Hf": 0.02, "Bi": 0.03, "B": 0.01}, "lowest_empty_state_shares": {"Si": 0.02, "O": 0.39, "Hf": 0.01, "Bi": 0.57, "B": 0.01}, "threshold_shift_V": -0.053, "largest_force_left_eV_per_angstrom": 0.088, "dopants": {"B": {"effective_coordination_number": 2.96, "oxygen_bond_angstrom": 1.376, "share_of_its_oxygens_on_Si": 0.45, "share_of_its_oxygens_on_Hf": 0.36}, "Bi": {"effective_coordination_number": 4.22, "oxygen_bond_angstrom": 2.234, "share_of_its_oxygens_on_Si": 0.16, "share_of_its_oxygens_on_Hf": 0.79}}, "Si_O_Si_bridges": 43, "oxygens_on_one_Si": 10, "O_O_bonds": 0}, "structure_from_the_learned_potentials": {"cell_angstrom": [10.5, 10.5, 29.0], "elements": "Si O Si Si Si O O O O Si O O Si O O O O O Si O O Si O O Si Si O Si O Si O O O O Si O O Si O Si O O O Si Si O Si Si Si O Si O O O Si O O O O O O O O Si O O O O O Si O O O Hf Hf Hf Hf Hf Hf O Hf O Hf O O O O O Hf Hf O O O O Hf O O O Hf O O O O O Hf O O O O Hf Hf Hf Hf O O O O O O O O Hf O Hf O O O Hf O O O O Hf O O O O Hf O Hf O O Hf O O Bi O O O O Bi B O Bi B O O B O B Bi O O O", "tags": "11110110001110111110001100100110001001000111100100111100011001000011011112122121111121212221122221111212121121221211221111211221112211222222122211111111111111111111", "positions_angstrom": [[9.332, 7.911, 11.962], [7.862, 10.434, 11.437], [6.461, 9.665, 11.068], [2.648, 7.884, 9.324], [8.864, 7.868, 6.307], [10.48, 8.96, 12.373], [1.341, 5.102, 11.815], [5.533, 2.681, 6.645], [7.373, 4.471, 6.005], [2.384, 2.802, 8.86], [8.43, 9.173, 19.547], [9.515, 4.41, 10.302], [5.013, 4.982, 11.697], [10.433, 10.126, 8.536], [3.359, 9.355, 9.354], [8.746, 1.458, 9.614], [9.119, 8.041, 10.336], [3.348, 1.638, 9.604], [7.902, 7.567, 9.381], [9.747, 3.645, 5.356], [7.304, 3.575, 8.449], [9.928, 2.061, 5.736], [6.354, 5.536, 12.408], [2.283, 7.235, 13.466], [4.35, 5.27, 8.765], [6.373, 3.944, 7.155], [2.026, 7.485, 10.776], [0.784, 9.171, 7.523], [3.167, 4.187, 8.645], [10.192, 4.923, 11.718], [1.461, 10.419, 11.141], [6.188, 0.344, 5.626], [8.029, 0.079, 7.471], [1.421, 7.861, 8.209], [1.212, 1.53, 11.161], [2.064, 2.247, 7.397], [4.922, 0.519, 7.979], [3.67, 2.417, 13.022], [10.311, 8.581, 6.386], [8.949, 4.845, 6.138], [3.718, 6.763, 8.844], [10.175, 1.48, 11.793], [9.8, 6.393, 12.159], [8.494, 4.63, 9.022], [4.189, 0.265, 9.367], [1.906, 10.106, 6.84], [2.13, 1.106, 6.264], [8.658, 1.324, 11.199], [5.07, 1.144, 6.478], [5.334, 5.141, 7.496], [5.464, 10.457, 13.667], [5.788, 9.308, 12.508], [5.413, 0.189, 10.408], [7.675, 5.968, 9.456], [7.746, 10.481, 5.866], [3.649, 1.097, 5.68], [9.071, 6.394, 5.632], [5.187, 4.861, 10.09], [4.5, 3.609, 12.339], [9.815, 1.931, 7.365], [0.899, 1.515, 5.265], [4.683, 1.167, 12.953], [9.45, 4.824, 7.694], [9.256, 0.728, 8.304], [8.181, 7.773, 7.792], [7.981, 8.925, 5.426], [3.848, 6.071, 11.908], [2.264, 2.194, 12.182], [8.751, 1.072, 5.148], [2.296, 6.463, 12.037], [6.65, 8.411, 10.033], [1.112, 2.553, 9.865], [6.494, 5.244, 15.42], [6.955, 9.136, 23.422], [2.727, 8.708, 14.742], [8.705, 6.552, 22.323], [5.203, 1.3, 22.321], [3.573, 4.93, 19.736], [5.203, 6.55, 22.325], [8.476, 3.904, 19.727], [6.914, 5.272, 19.578], [5.152, 6.383, 20.195], [10.255, 9.853, 16.451], [0.378, 3.202, 19.065], [1.702, 10.431, 23.792], [10.101, 6.057, 18.064], [10.458, 5.143, 21.844], [1.703, 5.884, 20.081], [10.454, 9.139, 23.423], [1.703, 6.55, 22.328], [10.45, 10.393, 21.839], [3.735, 7.932, 16.464], [3.566, 0.905, 18.01], [3.452, 10.388, 21.837], [10.454, 3.886, 23.425], [6.955, 2.413, 22.033], [1.701, 2.737, 23.849], [6.804, 6.938, 18.236], [8.759, 7.588, 18.286], [3.062, 8.432, 19.048], [1.005, 3.219, 16.514], [8.705, 7.988, 23.85], [6.867, 1.456, 18.242], [5.203, 10.429, 23.794], [6.945, 0.073, 19.714], [10.455, 7.669, 22.033], [0.204, 8.754, 18.454], [5.137, 1.11, 20.215], [8.702, 10.429, 23.798], [3.578, 10.264, 19.652], [8.705, 1.301, 22.323], [3.454, 9.136, 23.421], [10.24, 10.287, 19.745], [1.704, 7.99, 23.852], [7.235, 4.482, 17.588], [5.463, 9.324, 19.09], [6.956, 10.386, 21.837], [3.453, 7.662, 22.036], [8.732, 8.564, 16.621], [4.507, 9.674, 14.668], [8.363, 2.436, 14.251], [1.614, 1.994, 17.917], [10.453, 2.421, 22.03], [4.98, 2.414, 18.261], [1.674, 0.648, 19.992], [6.955, 7.663, 22.034], [8.701, 5.179, 23.795], [4.825, 7.594, 18.138], [8.734, 1.1, 20.231], [10.236, 0.789, 18.004], [5.204, 2.737, 23.847], [3.45, 5.136, 21.842], [10.328, 4.969, 19.737], [3.76, 5.894, 18.061], [6.951, 5.137, 21.839], [3.453, 2.414, 22.034], [5.202, 5.178, 23.797], [3.452, 3.885, 23.425], [8.705, 2.737, 23.851], [1.701, 1.302, 22.319], [5.417, 3.86, 19.623], [5.204, 7.988, 23.848], [6.954, 3.885, 23.423], [1.704, 5.18, 23.804], [1.484, 0.624, 16.173], [1.087, 2.156, 14.725], [1.783, 10.007, 13.471], [9.594, 3.962, 12.915], [9.104, 0.487, 15.244], [6.88, 0.488, 14.307], [1.723, 7.218, 17.703], [6.344, 4.427, 16.474], [5.389, 3.441, 16.629], [6.511, 6.91, 13.959], [8.078, 1.088, 14.588], [7.896, 2.554, 11.93], [3.124, 2.674, 14.512], [8.587, 3.026, 13.036], [8.064, 7.998, 12.943], [1.085, 9.761, 12.33], [8.704, 2.77, 17.951], [8.672, 6.387, 20.206], [3.08, 3.233, 18.778], [1.083, 8.437, 15.892]]}, "structure_after_r2SCAN": {"cell_angstrom": [10.5, 10.5, 29.0], "elements": "Si O Si Si Si O O O O Si O O Si O O O O O Si O O Si O O Si Si O Si O Si O O O O Si O O Si O Si O O O Si Si O Si Si Si O Si O O O Si O O O O O O O O Si O O O O O Si O O O Hf Hf Hf Hf Hf Hf O Hf O Hf O O O O O Hf Hf O O O O Hf O O O Hf O O O O O Hf O O O O Hf Hf Hf Hf O O O O O O O O Hf O Hf O O O Hf O O O O Hf O O O O Hf O Hf O O Hf O O Bi O O O O Bi B O Bi B O O B O B Bi O O O", "tags": "11110110001110111110001100100110001001000111100100111100011001000011011112122121111121212221122221111212121121221211221111211221112211222222122211111111111111111111", "positions_angstrom": [[9.214, 7.937, 11.938], [7.793, 10.445, 11.46], [6.41, 9.664, 11.05], [2.64, 7.874, 9.321], [8.864, 7.868, 6.307], [10.358, 8.996, 12.329], [1.181, 5.081, 11.832], [5.533, 2.681, 6.645], [7.373, 4.471, 6.005], [2.384, 2.802, 8.86], [7.646, 9.242, 19.319], [9.445, 4.403, 10.304], [4.908, 4.929, 11.753], [10.433, 10.126, 8.536], [3.341, 9.355, 9.391], [8.682, 1.442, 9.589], [9.068, 8.054, 10.307], [3.318, 1.634, 9.61], [7.857, 7.57, 9.36], [9.747, 3.645, 5.356], [7.304, 3.575, 8.449], [9.928, 2.061, 5.736], [6.244, 5.538, 12.434], [2.013, 7.244, 13.417], [4.35, 5.27, 8.765], [6.373, 3.944, 7.155], [2.001, 7.427, 10.75], [0.784, 9.171, 7.523], [3.167, 4.187, 8.645], [10.034, 4.94, 11.737], [1.32, 10.483, 11.093], [6.188, 0.344, 5.626], [8.029, 0.079, 7.471], [1.421, 7.861, 8.209], [1.071, 1.593, 11.102], [2.064, 2.247, 7.397], [4.922, 0.519, 7.979], [3.467, 2.388, 12.982], [10.311, 8.581, 6.386], [8.949, 4.845, 6.138], [3.718, 6.763, 8.844], [10.051, 1.56, 11.761], [9.671, 6.42, 12.161], [8.468, 4.644, 9.007], [4.172, 0.27, 9.363], [1.906, 10.106, 6.84], [2.13, 1.106, 6.264], [8.544, 1.349, 11.166], [5.07, 1.144, 6.478], [5.334, 5.141, 7.496], [5.126, 10.39, 13.563], [5.645, 9.278, 12.444], [5.406, 0.227, 10.392], [7.627, 5.972, 9.439], [7.746, 10.481, 5.866], [3.649, 1.097, 5.68], [9.071, 6.394, 5.632], [5.106, 4.869, 10.144], [4.458, 3.514, 12.381], [9.815, 1.931, 7.365], [0.899, 1.515, 5.265], [4.266, 1.003, 12.8], [9.45, 4.824, 7.694], [9.256, 0.728, 8.304], [8.181, 7.773, 7.792], [7.981, 8.925, 5.426], [3.7, 5.962, 12.048], [2.08, 2.328, 12.107], [8.751, 1.072, 5.148], [2.158, 6.416, 12.03], [6.603, 8.424, 9.999], [1.047, 2.566, 9.781], [5.806, 5.369, 15.356], [6.154, 9.169, 23.288], [2.334, 8.726, 14.669], [7.904, 6.585, 22.19], [4.401, 1.333, 22.187], [2.791, 4.968, 19.617], [4.402, 6.582, 22.191], [7.71, 3.933, 19.658], [6.17, 5.32, 19.46], [4.376, 6.439, 20.064], [9.668, 9.867, 16.269], [-0.424, 3.28, 18.843], [0.9, 10.464, 23.658], [9.329, 6.096, 17.916], [9.657, 5.176, 21.71], [0.913, 5.922, 19.965], [9.653, 9.172, 23.289], [0.902, 6.583, 22.194], [9.649, 10.426, 21.705], [3.129, 8.016, 16.427], [2.823, 0.954, 17.901], [2.65, 10.421, 21.703], [9.653, 3.92, 23.291], [6.154, 2.446, 21.899], [0.9, 2.77, 23.715], [6.064, 7.008, 18.125], [8.02, 7.645, 18.078], [2.267, 8.482, 18.942], [0.656, 3.316, 16.341], [7.904, 8.021, 23.716], [6.074, 1.497, 18.123], [4.402, 10.462, 23.66], [6.161, 0.119, 19.593], [9.654, 7.702, 21.899], [-0.539, 8.789, 18.294], [4.353, 1.167, 20.092], [7.9, 10.462, 23.664], [2.789, 10.31, 19.53], [7.904, 1.334, 22.189], [2.653, 9.169, 23.288], [9.469, 10.327, 19.572], [0.902, 8.023, 23.718], [6.556, 4.568, 17.501], [4.676, 9.368, 19.032], [6.154, 10.419, 21.704], [2.652, 7.696, 21.902], [8.105, 8.557, 16.376], [4.22, 9.497, 14.529], [7.944, 2.53, 14.167], [0.893, 2.048, 17.787], [9.652, 2.454, 21.896], [4.22, 2.481, 18.149], [0.884, 0.701, 19.872], [6.153, 7.696, 21.9], [7.899, 5.212, 23.661], [4.101, 7.626, 18.121], [7.96, 1.145, 20.076], [9.497, 0.82, 17.828], [4.402, 2.77, 23.713], [2.649, 5.169, 21.708], [9.551, 5.033, 19.592], [2.978, 5.94, 17.954], [6.15, 5.17, 21.705], [2.652, 2.447, 21.9], [4.4, 5.211, 23.663], [2.651, 3.918, 23.291], [7.904, 2.77, 23.717], [0.9, 1.335, 22.186], [4.653, 3.928, 19.499], [4.403, 8.021, 23.714], [6.153, 3.918, 23.289], [0.902, 5.213, 23.67], [0.872, 0.664, 16.11], [0.815, 2.19, 14.59], [1.56, 10.151, 13.441], [9.344, 4.006, 12.916], [8.688, 0.477, 14.948], [6.412, 0.622, 14.254], [1.023, 7.239, 17.518], [5.65, 4.534, 16.39], [4.679, 3.565, 16.569], [6.292, 7.014, 13.895], [7.649, 1.169, 14.43], [7.733, 2.582, 11.823], [2.895, 2.578, 14.474], [8.314, 3.091, 12.973], [7.915, 8.042, 12.868], [0.915, 9.849, 12.276], [7.928, 2.784, 17.885], [7.91, 6.442, 20.066], [2.32, 3.262, 18.724], [0.547, 8.512, 15.702]]}, "run_times": ["melt and quench of 2 cells with the learned potential PET-MAD, 64 runs (164 atoms): 2,165 to 8,249 s each on 4 vCPUs (AMD EPYC, Intel Xeon).", "r²SCAN relaxation, 128 runs (164 atoms): 113 to 926 s each on 16 vCPUs (AMD EPYC, Intel Xeon).", "HSE06 single point, 4 runs (164 atoms): 850 to 1,168 s each on 16 vCPUs (Intel Xeon)."]}